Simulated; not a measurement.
{"formula": "Ag3Au3Sn2", "space_group": "C2/m", "property": "orbital make-up of the electronic states", "method": {"name": "r²SCAN, with Löwdin's projections of the states", "program": "our DFT code", "known_error": "In our tests on 61 crystals, our DFT code and VASP agreed within 0.05 eV on a centre and 1 point on a share nine times in ten, but another choice of orbitals often changes a share by 10 to 60% of itself, and typically moves a centre by 0.1 eV, or by 0.3 for an early metal's d and 0.7 for a metal's p."}, "notes": ["Our DFT code projects the states on free atoms' orbitals, made orthogonal by Löwdin's method, and our own script averages over energy, so counts and shares are approximate.", "A shell's centre is the mean energy of the middle 80% of its filled states, over all its element's atoms, and its marks are the means around their 10% and 90% points. Its count includes its share of the bonds, so a formally empty shell has one too.", "Energies are from the Fermi level, and states are counted down to −12 eV, or −17 for Sn 5s and Sn 5p. A shell may have gaps between its marks, so its centre is a mean and needn't be a level. Weight in a distant band can pull a mark far out, and the centre too.", "Densities of states are of both spins, and are converged to about 5%, except beside narrow peaks and in dips. Those at the Fermi level are averaged over about 0.1 eV, so beside a steep edge they take in its tail.", "These states are calculated without spin–orbit coupling, which would split Au 5d and Sn 5p.", "The remaining notes are on the crystal's structure and ground state.", "The crystal's structure is within 0.1 Å of space group Immm."], "caution": "Some of these results are doubtful; see the notes after them.", "values": {"filled_shells": {"Ag 4d": {"electrons_per_atom": 9.8, "centre_eV": -4.95, "lower_mark_eV": -6.2, "upper_mark_eV": -3.6}, "Au 5d": {"electrons_per_atom": 9.7, "centre_eV": -4.64, "lower_mark_eV": -6.1, "upper_mark_eV": -3.1}, "Sn 5s": {"electrons_per_atom": 1.7, "centre_eV": -7.15, "lower_mark_eV": -10.0, "upper_mark_eV": -1.4}, "Sn 5p": {"electrons_per_atom": 2.8, "centre_eV": -3.95, "lower_mark_eV": -7.2, "upper_mark_eV": -0.7}}, "states_at_the_fermi_level_per_eV_per_atom": 0.29, "mean_states_per_eV_per_atom_in_ranges_from_the_fermi_level": {"−1.5 to 0 eV": 0.32, "−0.3 to 0 eV": 0.3, "0 to 0.3 eV": 0.3, "0 to 1.5 eV": 0.28}, "shares_at_the_fermi_level_percent": {"Sn 5p": 36, "Au 5d": 10, "Sn 5s": 7, "Ag 4d": 5, "the rest": 42}, "states_at_the_fermi_level_per_eV_per_atom_of_its_element": {"Ag 4d": 0.04, "Au 5d": 0.076, "Sn 5s": 0.082, "Sn 5p": 0.43}}, "structure": {"cell": {"a": 12.66, "b": 5.158, "c": 5.162, "beta": 113.91}, "sites": [["Ag", "2a", 0, 0, 0], ["Ag", "4i", 0.1188, 0, 0.617], ["Au", "2d", 0, 0.5, 0.5], ["Au", "4i", 0.3753, 0, 0.8745], ["Sn", "4i", 0.2531, 0, 0.2509]], "relaxed_in": "r²SCAN", "starting_structure": "a calculated one from the Alexandria database"}, "ground_state": {"method": "r²SCAN", "program": "our DFT code", "energy_above_hull_meV_per_atom": 98, "magnetic_order": "none"}, "notes_on_the_results": {"notes": ["Within 1.5 eV of the Fermi level the density of states, per eV and atom and averaged over about 0.1 eV, is highest (0.37) at −1.30 eV. Within 1.5 eV of the Fermi level it is lowest (0.24) at +0.50 eV.", "The rest of the states lies in shells that aren't named, such as most elements' outer s, or in no orbital, as between the atoms. At the Fermi level it is so large that the named shells are a poor description. Most metals' empty p shells aren't projected on, so their neighbours' counts and shares take in part of that weight."]}, "run_times": {"this_property": ["Our DFT code, r²SCAN single point with density of states (8 atoms, 8×8×8 k-mesh, 14×14×14 k-mesh for the density of states): 37 s on 16 vCPUs (AMD EPYC)."]}}